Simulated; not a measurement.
{"step": "SiH3F* → SiH3* + F*", "face": "Ir(111)", "about": "Part of a network of reactions for the thermal atomic layer deposition of Ir on itself. The slab was cut from the crystal at rev-vdW-DF2's lattice (a = 3.859 Å), and is 11.1 Å thick, with its lowest 67% of atoms held. In rev-vdW-DF2's tests of this slab with Cl, CO and an adatom, a finer k-mesh than the energies' moved an energy of adsorption by up to 0.02 eV (1.0%), a wider cell (where the site was the same) by 0.05 eV (2.3%), and more held layers by 0.06 eV (2.9%), where the percentages are of those energies' mean size.", "method": "Plane-wave PAW DFT in our DFT code. rev-vdW-DF2 made the structures and vibrations, from starts that learned potentials proposed, and r²SCAN+rVV10, optB88-vdW and RPBE are single points on those structures. optB88-vdW is close kin to rev-vdW-DF2, so their agreement shows little, and RPBE has no dispersion, so it binds large fragments too weakly. A star marks what is adsorbed. Each fragment is alone in its cell on a clean face, where a film that grows is crowded and rough. Energies are electronic, with no zero-point energy unless they say so. The slab is Ir96, with its lowest 64 atoms held, in a cell of 1.03 nm² by 30 Å, with a dipole correction. Its k-mesh is 2×2 shifted for structures and 3×3 shifted for energies, which are extrapolated from a Gaussian smearing of 0.2 eV. Each energy had a search for lower electronic states. rev-vdW-DF2's also tested for a magnet, and the other methods have spin only where it found one. Wavenumbers are with the slab held still, so by the reduced mass the stretch of a bond to one of its atoms is too low, by up to about half where that atom is much the lighter. Reactants and products are each at their lowest found, and apart, from runs that aren't among those timed here. For a metal complex that any cycle doses, a whole silane, H2, O2, O3 and N2O, that is only among the forms in which it lands from the gas. Free molecules and solids were relaxed in rev-vdW-DF2 too, in cells and meshes of their own, and each method has one cutoff for them and the slab. Atoms count as bonded within 1.22 times the sum of their covalent radii plus 0.1 Å, and hollows of different stacking aren't told apart.", "search": "The learned potential PET-MAD began 36 scans and 80 guesses with the bonds half made, and refined the lowest. Another learned potential climbed from 32 copies of the lowest tops. DFT tried 2 of the lowest paths, and a lower one may exist. Moves between sites and conformers are taken to be faster than the step. One calculator jumped between all these structures, which is the likely cause of any warning on its trajectory's energy.", "known_errors": ["Against 15 barriers of small molecules on Ru, Rh, Ir and NiAl, derived from measurements (three are those of functionals that match molecular beams, one of them RPBE), the mean absolute error was 0.41 eV (46% of the mean size) in rev-vdW-DF2, 0.50 (55%) in r²SCAN+rVV10, 0.35 (39%) in optB88-vdW and 0.16 (18%) in RPBE. On average rev-vdW-DF2 put the 7 from the gas 0.56 eV (77%) too low, the 5 splittings on the surface 0.29 eV (31%) too low and the 3 recombinations 0.28 eV (22%) too high. In rev-vdW-DF2, 29 differences between them of over 0.2 eV (0.87 on average) were 58% off, and 86% had the right sign. So rev-vdW-DF2 missed our pass mark (0.2 eV and 25%, with differences under 50% off and 85% right in sign). RPBE met it. Trends between faces are barely tested. No measured case had a halogen, a precursor or a large ligand, or was on Mo or a silicide.", "A random 162 steps were searched again on PET-MAD alone, about three times as hard and from another seed. In rev-vdW-DF2 its top was over 0.1 eV lower (about 14% of a typical barrier) in 24, and that much higher in 11. Only 10 of the lower ones were converged saddles that lead to the products, and those were at most 0.5 eV lower.", "As a test of the program alone, VASP made r²SCAN+rVV10 single points on the same structures for 1099 steps of smaller fragments without spin. Its barriers differed from our DFT code's by a mean 0.004 eV (0.6% of their mean size), and by at most 0.03."], "outcome": "On the lowest proposed path DFT couldn't converge this step's saddle, so the barrier is only an estimate, which may be too high or too low. The top is no stationary point: DFT relaxed it with its reacting coordinates held where PET-MAD's path was highest, and with springs on any other bond within the adsorbate that was about to part. ", "in_rev-vdW-DF2": {"apart": {"F*": "F to 1 Ir", "SiH3*": "Si to 1 Ir"}, "at_the_top": {"bonds_to_the_slab_Å": {"F1–Ir(s)": [2.12], "Si2–Ir(s)": [2.29, 2.66], "H5–Ir(s)": [1.65]}, "own_bonds_Å": {"Si2–H3": 1.49, "Si2–H4": 1.49, "Si2–H5": 1.78}, "bader_charge_e": 0.2, "bader_charges_e": {"F1": -0.63, "Si2": 2.27, "H3": -0.61, "H4": -0.62, "H5": -0.21}, "work_function_eV": {"clean": 5.75, "with_it": 5.59}, "d_band_centre_of_the_bonded_atoms_when_clean_eV": -2.13, "largest_move_of_a_slab_atom_Å": 0.21, "wavenumbers_cm-1": "169i 9i 74 134 282 334 380 443 576 686 901 933 1892 2142 2158", "structure_Å": "F1 0.00 0.00 2.23; Si2 1.18 -2.10 2.16; H3 2.19 -1.54 3.10; H4 0.12 -2.81 2.93; H5 2.16 -3.48 1.63; Ir(s) 0.42 -0.45 0.21; Ir(s) 1.85 -2.91 0.12"}}, "notes": ["SiH3F* has no energy, as it relaxed to SiHF* + 2 H*."], "doubts": ["Some of these results are doubtful; see the notes after them."], "notes_on_the_results": {"doubts": ["On PET-MAD the molecule broke as it landed in 38 of 40 tries, so it probably also has a faster way to split than this one."]}, "run_times": ["a search for a fragment's poses with the learned potential PET-MAD (101 atoms): 570 s on 16 vCPUs (Intel Xeon).", "a search for a step's saddles with the learned potential PET-MAD (101 atoms): 4,755 s on 16 vCPUs (AMD EPYC).", "rev-vdW-DF2 search for a saddle and its ends in our DFT code, with the learned potential PET-MAD choosing the steps (101 atoms): 1,159 s on 16 vCPUs (AMD EPYC).", "rev-vdW-DF2 relaxation of a slab in our DFT code (96 atoms): 58 s on 16 vCPUs (AMD EPYC).", "rev-vdW-DF2 single point on a slab in our DFT code, with a search for lower electronic states, 3 runs (96 to 101 atoms): 37 to 664 s each on 16 vCPUs (AMD EPYC).", "r²SCAN+rVV10 single point on a slab in our DFT code, with a search for lower electronic states, 2 runs (96 to 101 atoms): 276 to 350 s each on 16 vCPUs (AMD EPYC).", "optB88-vdW single point on a slab in our DFT code, with a search for lower electronic states, 2 runs (96 to 101 atoms): 70 to 96 s each on 16 vCPUs (AMD EPYC).", "RPBE single point on a slab in our DFT code, with a search for lower electronic states, 2 runs (96 to 101 atoms): 52 to 81 s each on 16 vCPUs (AMD EPYC, Intel Xeon).", "searches for saddles and their ends with a learned potential, and not DFT (101 atoms): 25 s on one shared H100.", "rev-vdW-DF2 force constants of an adsorbate by finite differences in our DFT code (101 atoms): 879 s on 16 vCPUs (AMD EPYC)."]}